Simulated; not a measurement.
{"formula": "Cs3SbO3", "space_group": "P2_13", "property": "infrared spectrum", "method": {"name": "r²SCAN+rVV10, from the harmonic vibrations at Γ and the Born charges, with the response to a field in r²SCAN", "program": "dft", "known_error": "In our tests of r²SCAN on 200 measured infrared and Raman lines of 41 crystals, half of the frequencies were within 1.6% and nine in ten within 7%, soft ones worst, but no intensity was compared with a measurement."}, "notes": ["By symmetry, the optical modes are 7A + 7E, seen in Raman spectra alone; and 20T, seen in both Raman and infrared spectra.", "Only a few kinds of bond are examined in naming a mode's motion, so it may also stretch others.", "The lines are at their harmonic, transverse frequencies. Stability away from Γ wasn't calculated. Intensities are areas, averaged over directions and for a mole of the formula as it's written. A relative one has the largest as 100, and is null where symmetry forbids the line. Only the main shares of the kinetic energy are given.", "The values leave out spin–orbit coupling.", "The remaining notes are on the crystal's structure and ground state.", "The gap in r²SCAN+rVV10 is typically 20 to 30% too narrow, by our tests."], "caution": "The crystal's structure or ground state is in some doubt; see the notes after the results.", "structure": {"cell": {"a": 9.078}, "sites": [["Cs", "4a", 0.02, 0.02, 0.02], ["Cs", "4a", 0.2736, 0.2736, 0.2736], ["Cs", "4a", 0.7779, 0.7779, 0.7779], ["Sb", "4a", 0.5046, 0.5046, 0.5046], ["O", "12b", 0.0057, 0.2062, 0.4595]], "relaxed_in": "r²SCAN+rVV10", "starting_structure": "a measured one from the Crystallography Open Database"}, "values": {"infrared_active_lines": 20, "strongest_line_cm-1": 599, "its_intensity_km_per_mol": 1177, "total_intensity_km_per_mol": 2511, "highest_polar_longitudinal_frequency_cm-1": 672, "lines": [{"frequency_cm-1": 40, "symmetry": "E", "relative_intensity": null, "raman_active": true, "kinetic_energy": "Cs 81%"}, {"frequency_cm-1": 46, "symmetry": "T", "relative_intensity": 0, "raman_active": true, "kinetic_energy": "Cs 90%"}, {"frequency_cm-1": 50, "symmetry": "A", "relative_intensity": null, "raman_active": true, "kinetic_energy": "Cs 96%"}, {"frequency_cm-1": 52, "symmetry": "T", "relative_intensity": 0, "raman_active": true, "kinetic_energy": "Cs 75%, Sb 17%"}, {"frequency_cm-1": 54, "symmetry": "E", "relative_intensity": null, "raman_active": true, "kinetic_energy": "Cs 67%, Sb 25%"}, {"frequency_cm-1": 56, "symmetry": "A", "relative_intensity": null, "raman_active": true, "kinetic_energy": "Cs 69%, Sb 23%"}, {"frequency_cm-1": 57, "symmetry": "T", "relative_intensity": 0, "raman_active": true, "kinetic_energy": "Cs 59%, Sb 33%"}, {"frequency_cm-1": 60, "symmetry": "T", "relative_intensity": 0, "raman_active": true, "kinetic_energy": "Cs 93%"}, {"frequency_cm-1": 65, "symmetry": "T", "relative_intensity": 0, "raman_active": true, "kinetic_energy": "Cs 92%"}, {"frequency_cm-1": 67, "symmetry": "E", "relative_intensity": null, "raman_active": true, "kinetic_energy": "Cs 83%"}, {"frequency_cm-1": 73, "symmetry": "T", "relative_intensity": 2, "raman_active": true, "kinetic_energy": "Cs 95%"}, {"frequency_cm-1": 73, "symmetry": "A", "relative_intensity": null, "raman_active": true, "kinetic_energy": "Cs 83%"}, {"frequency_cm-1": 76, "symmetry": "T", "relative_intensity": 0, "raman_active": true, "kinetic_energy": "Cs 88%"}, {"frequency_cm-1": 87, "symmetry": "T", "relative_intensity": 1, "raman_active": true, "kinetic_energy": "Cs 94%"}, {"frequency_cm-1": 93, "symmetry": "T", "relative_intensity": 2, "raman_active": true, "kinetic_energy": "Sb 51%, Cs 37%", "motion": "shifts SbO₃ groups"}, {"frequency_cm-1": 104, "symmetry": "E", "relative_intensity": null, "raman_active": true, "kinetic_energy": "Cs 60%, Sb 30%"}, {"frequency_cm-1": 106, "symmetry": "T", "relative_intensity": 14, "raman_active": true, "kinetic_energy": "Sb 48%, Cs 40%", "motion": "shifts SbO₃ groups"}, {"frequency_cm-1": 110, "symmetry": "A", "relative_intensity": null, "raman_active": true, "kinetic_energy": "Cs 48%, Sb 34%, O 17%"}, {"frequency_cm-1": 110, "symmetry": "T", "relative_intensity": 5, "raman_active": true, "kinetic_energy": "Cs 48%, Sb 34%, O 18%"}, {"frequency_cm-1": 136, "symmetry": "T", "relative_intensity": 9, "raman_active": true, "kinetic_energy": "O 88%", "motion": "turns SbO₃ groups"}, {"frequency_cm-1": 142, "symmetry": "E", "relative_intensity": null, "raman_active": true, "kinetic_energy": "O 91%", "motion": "turns SbO₃ groups"}, {"frequency_cm-1": 144, "symmetry": "A", "relative_intensity": null, "raman_active": true, "kinetic_energy": "O 95%", "motion": "turns SbO₃ groups"}, {"frequency_cm-1": 146, "symmetry": "T", "relative_intensity": 6, "raman_active": true, "kinetic_energy": "O 93%", "motion": "turns SbO₃ groups"}, {"frequency_cm-1": 160, "symmetry": "T", "relative_intensity": 2, "raman_active": true, "kinetic_energy": "O 91%", "motion": "turns SbO₃ groups"}, {"frequency_cm-1": 271, "symmetry": "E", "relative_intensity": null, "raman_active": true, "kinetic_energy": "O 93%", "motion": "bends SbO₃ groups"}, {"frequency_cm-1": 271, "symmetry": "T", "relative_intensity": 16, "raman_active": true, "kinetic_energy": "O 93%", "motion": "bends SbO₃ groups"}, {"frequency_cm-1": 304, "symmetry": "T", "relative_intensity": 1, "raman_active": true, "kinetic_energy": "O 96%", "motion": "bends SbO₃ groups"}, {"frequency_cm-1": 305, "symmetry": "A", "relative_intensity": null, "raman_active": true, "kinetic_energy": "O 80%, Sb 19%", "motion": "bends SbO₃ groups"}, {"frequency_cm-1": 323, "symmetry": "T", "relative_intensity": 21, "raman_active": true, "kinetic_energy": "O 84%, Sb 15%", "motion": "bends SbO₃ groups"}, {"frequency_cm-1": 591, "symmetry": "E", "relative_intensity": null, "raman_active": true, "kinetic_energy": "O 87%", "motion": "stretches Sb–O antisymmetrically"}, {"frequency_cm-1": 599, "symmetry": "T", "relative_intensity": 100, "raman_active": true, "kinetic_energy": "O 87%", "motion": "stretches Sb–O antisymmetrically"}, {"frequency_cm-1": 611, "symmetry": "T", "relative_intensity": 16, "raman_active": true, "kinetic_energy": "O 88%", "motion": "stretches Sb–O antisymmetrically"}, {"frequency_cm-1": 661, "symmetry": "A", "relative_intensity": null, "raman_active": true, "kinetic_energy": "O 93%", "motion": "stretches Sb–O symmetrically"}, {"frequency_cm-1": 664, "symmetry": "T", "relative_intensity": 17, "raman_active": true, "kinetic_energy": "O 92%", "motion": "stretches Sb–O symmetrically"}]}, "ground_state": {"method": "r²SCAN+rVV10", "program": "dft", "energy_above_hull_meV_per_atom": 0, "magnetic_order": "none"}, "notes_on_the_results": {"notes": ["The Born charges, as means over directions and each element's atoms, are 1.34 for Cs, 1.77 for Sb and −1.93 for O. A line's dipole needn't follow from the mean Born charges, since their principal values run from 1.36 to 1.97 for Sb and from −2.88 to −1.40 for O. A flat surface's strongest phonon polariton, at which the permittivity is −1, lies at 625 cm⁻¹.", "The remaining notes are on the crystal's structure and ground state.", "Learned potentials relaxed some other structures of this formula and put them higher, and DFT didn't calculate them, so one may still be lower."]}, "run_times": {"this_property": ["r²SCAN+rVV10 finite-difference Γ-point phonons with their ground state (28 atoms, 3×3×3 k-mesh): 3.5 min on 16 vCPUs (AMD EPYC).", "r²SCAN DFPT permittivity and Born charges with their ground state (28 atoms, 3×3×3 k-mesh, further k-points of its own for the field's response): 22 s on 16 vCPUs (AMD EPYC).", "Together these used 61 vCPU-minutes."]}}